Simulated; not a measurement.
{"formula": "Sc4GaSiC2", "space_group": "P-6m2", "property": "relaxed structure and formation energy", "method": {"name": "r²SCAN", "program": "dft", "known_error": "On alloys and other crystals with few anions or none in our tests, it missed measured formation enthalpies by 0.05 eV per atom and volumes by 1.5% on average. Its competing phases and elements may have used any of our builds. Put on one zero, their energies agreed within 0.13 meV per atom in nine of ten, but about one magnetic run in fifty ended in another state."}, "notes": ["A learned potential took the relaxation's first steps, and DFT finished it. No distortion of lower symmetry was looked for, except any that an order of spins or orbitals brings, so the crystal may be unstable against one.", "The hull is built from a list of measured and predicted phases of these elements, in the same method. Most of those were relaxed by a learned potential and then loosely by DFT, which in a few left the potential's cell as it was.", "In our tests the cohesive energies of 22 transition metals missed by 0.4 eV per atom on average, and a compound carries its elements' errors in proportion.", "The states at the Fermi level are averaged over about 0.1 eV.", "A label such as Sc1 counts that element's sites, in the structure's order.", "Our list of phases has no other structure of this formula, so none was compared."], "structure": {"cell": {"a": 3.296, "c": 14.293}, "sites": [["Sc", "2g", 0, 0, 0.3423], ["Sc", "2h", "1/3", "2/3", 0.1691], ["Ga", "1a", 0, 0, 0], ["Si", "1d", "1/3", "2/3", 0.5], ["C", "2i", "2/3", "1/3", 0.256]], "relaxed_in": "r²SCAN", "before_relaxation": {"source": "a calculated one from the Open Quantum Materials Database", "space_group": "P-6m2", "cell": {"a": 3.299, "c": 14.305}, "sites": [["Sc", "2g", 0, 0, 0.3433], ["Sc", "2h", "1/3", "2/3", 0.1695], ["Ga", "1a", 0, 0, 0], ["Si", "1d", "1/3", "2/3", 0.5], ["C", "2i", "2/3", "1/3", 0.2559]]}}, "values": {"formation_energy_eV_per_atom": -0.628, "energy_above_hull_meV_per_atom": 94, "cohesive_energy_eV_per_atom": 5.48, "band_gap_eV": 0.0, "states_at_fermi_level_per_eV_per_atom": 0.28, "unenhanced_sommerfeld_coefficient_mJ_per_K2_per_mol_of_atoms": 0.66, "density_g_per_cm3": 3.72, "volume_Å3_per_atom": 16.81, "magnetic_order": "none", "dimensions_of_bonding": 3, "is_polar": false, "nearest_neighbours_Å": {"Sc–C": 2.27, "Sc–Si": 2.95, "Sc–Ga": 3.08}, "neighbours": {"Sc1": "3 C at 2.27 Å, 3 Si at 2.95 Å and 9 Sc (3 at 3.12 and 6 at 3.30 Å)", "Sc2": "3 C at 2.27 Å, 3 Ga at 3.08 Å and 9 Sc (3 at 3.12 and 6 at 3.30 Å)", "Ga": "6 Sc at 3.08 Å and 6 Ga at 3.30 Å [anticuboctahedron]", "Si": "6 Sc at 2.95 Å", "C": "6 Sc at 2.27 Å [CSc₆ octahedron, angles 87 to 93°]"}, "shortest_distances_of_other_pairs_Å": {"Si–Si": 3.3}, "lowest_mixture_of_other_formulas": [{"formula": "Sc3GaC", "space_group": "Pm-3m", "share_of_atoms": 0.357, "formation_energy_eV_per_atom": -0.786, "structure_is_from": "the Materials Project"}, {"formula": "Sc3C4", "space_group": "P4/mnc", "share_of_atoms": 0.312, "formation_energy_eV_per_atom": -0.554, "structure_is_from": "the Materials Project"}, {"formula": "ScSi", "space_group": "Cmcm", "share_of_atoms": 0.25, "formation_energy_eV_per_atom": -0.87, "structure_is_from": "the Materials Project"}, {"formula": "ScGa2", "space_group": "Imma", "share_of_atoms": 0.08, "formation_energy_eV_per_atom": -0.624, "structure_is_from": "the Materials Project"}], "energy_above_that_mixture_meV_per_atom": 94}, "notes_on_the_results": {"notes": ["Through its 3 C, each Sc shares edges with 3 Sc, and corners with 9 Sc (Sc–C–Sc 93 to 180°). That count leaves out Ga and Si.", "The formation energy is relative to hcp Sc (ferromagnetic in r²SCAN, unlike the real metal; the moments lower that metal by about 40 meV per Sc atom), α-Ga, diamond Si and graphite.", "No lower state came from starting with parallel or opposed spins."]}, "run_times": {"relaxation_and_ground_state": ["The learned potential PET-MAD, first guess at the structure, which DFT may not use (8 atoms): 13 s on 4 vCPUs (AMD EPYC).", "r²SCAN single point, 9 runs (8 atoms): from 8 s (98 k-points, spin-polarised) to 45 s (900 k-points) on 4 vCPUs, summing to 3.1 min.", "r²SCAN single point, 3 runs (16 atoms, spin-polarised, light settings): from 10 s (162 k-points) to 23 s (242 k-points) on 16 vCPUs, summing to 55 s.", "r²SCAN relaxation (8 atoms, 363 k-points, 6 steps): 45 s on 4 vCPUs (Intel Xeon).", "r²SCAN relaxation (8 atoms, 900 k-points, 4 steps): 19 s on 16 vCPUs (Intel Xeon).", "r²SCAN single point with band energies (8 atoms, 432 k-points, bands at 150 k-points): 37 s on 4 vCPUs (Intel Xeon).", "Together these used 39 vCPU-minutes."]}}